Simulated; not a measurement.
{"formula": "Sc2NiRh", "space_group": "P4/mmm", "property": "orbital make-up of the electronic states", "method": {"name": "r²SCAN, with Löwdin's projections of the states", "program": "our DFT code", "known_error": "In our tests on 61 crystals, our DFT code and VASP agreed within 0.05 eV on a centre and 1 point on a share nine times in ten, but another choice of orbitals often changes a share by 10 to 60% of itself, and typically moves a centre by 0.1 eV, or by 0.3 for an early metal's d and 0.7 for a metal's p."}, "notes": ["Our DFT code projects the states on free atoms' orbitals, made orthogonal by Löwdin's method, and our own script averages over energy, so counts and shares are approximate.", "A shell's centre is the mean energy of the middle 80% of its filled states, over all its element's atoms, and its marks are the means around their 10% and 90% points. Its count includes its share of the bonds, so a formally empty shell has one too.", "Energies are from the Fermi level, and states are counted down to −12 eV, or −17 for Sc 3d. A shell may have gaps between its marks, so its centre is a mean and needn't be a level. Weight in a distant band can pull a mark far out, and the centre too.", "Densities of states are of both spins, and are converged to about 5%, except beside narrow peaks and in dips. Those at the Fermi level are averaged over about 0.1 eV, so beside a steep edge they take in its tail.", "The rest of the states lies in shells that aren't named, such as most elements' outer s, or in no orbital, as between the atoms. Most metals' empty p shells aren't projected on, so their neighbours' counts and shares take in part of that weight.", "The d shell of Sc is wide enough to take in part of the neighbours' states, so its weight in the filled states and at the Fermi level can be too high."], "values": {"filled_shells": {"Sc 3d": {"electrons_per_atom": 1.9, "centre_eV": -2.45, "lower_mark_eV": -4.0, "upper_mark_eV": -0.6}, "Ni 3d": {"electrons_per_atom": 8.9, "centre_eV": -2.03, "lower_mark_eV": -2.9, "upper_mark_eV": -1.3}, "Rh 4d": {"electrons_per_atom": 8.4, "centre_eV": -2.99, "lower_mark_eV": -4.0, "upper_mark_eV": -1.8}}, "states_at_the_fermi_level_per_eV_per_atom": 0.54, "mean_states_per_eV_per_atom_in_ranges_from_the_fermi_level": {"−1.5 to 0 eV": 0.52, "−0.3 to 0 eV": 0.6, "0 to 0.3 eV": 0.56, "0 to 1.5 eV": 0.83}, "shares_at_the_fermi_level_percent": {"Sc 3d": 37, "Ni 3d": 25, "Rh 4d": 14, "the rest": 24}, "states_at_the_fermi_level_per_eV_per_atom_of_its_element": {"Sc 3d": 0.4, "Ni 3d": 0.53, "Rh 4d": 0.3}}, "structure": {"cell": {"a": 4.519, "c": 3.163}, "sites": [["Sc", "2e", 0, 0.5, 0.5], ["Ni", "1a", 0, 0, 0], ["Rh", "1c", 0.5, 0.5, 0]], "relaxed_in": "r²SCAN", "starting_structure": "a calculated one from the Alexandria database"}, "ground_state": {"method": "r²SCAN", "program": "our DFT code", "energy_above_hull_meV_per_atom": 19, "magnetic_order": "none"}, "notes_on_the_results": {"notes": ["Within 1.5 eV of the Fermi level the density of states, per eV and atom and averaged over about 0.1 eV, is highest (1.09) at +1.25 eV. Within 1.5 eV of the Fermi level it is lowest (0.36) at −0.70 eV."]}, "run_times": {"this_property": ["Our DFT code, r²SCAN single point with density of states (4 atoms, 704 k-points, 4,725-point k-mesh for the density of states): 28 s on 4 vCPUs (Intel Xeon)."]}}